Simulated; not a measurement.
{"formula": "Ca2H2(CN2)", "space_group": "P-3m1", "property": "orbital make-up of the electronic states", "method": {"name": "r²SCAN, with Löwdin's projections of the states", "program": "our DFT code", "known_error": "In our tests on 61 crystals, our DFT code and VASP agreed within 0.05 eV on a centre and 1 point on a share nine times in ten, but another choice of orbitals often changes a share by 10 to 60% of itself, and typically moves a centre by 0.1 eV, or by 0.3 for an early metal's d and 0.7 for a metal's p."}, "notes": ["Our DFT code projects the states on free atoms' orbitals, made orthogonal by Löwdin's method, and our own script averages over energy, so counts and shares are approximate.", "A shell's centre is the mean energy of the middle 80% of its filled states, over all its element's atoms, and its marks are the means around their 10% and 90% points. Its count includes its share of the bonds, so a formally empty shell has one too.", "What a shell has below the lowest energy that is counted, as in the 2s bands of N, O and F, is left out, so its count can be short.", "Energies are from the valence-band top, and states are counted down to −12 eV. A shell may have gaps between its marks, so its centre is a mean and needn't be a level. Weight in a distant band can pull a mark far out, and the centre too.", "The shares of the highest filled and the lowest empty state are means over any states that are degenerate with them. Those within 0.3 eV can differ, since a flatter band nearby can outweigh that state.", "The rest of the states lies in shells that aren't named, such as most elements' outer s, or in no orbital, as between the atoms. Most metals' empty p shells aren't projected on, so their neighbours' counts and shares take in part of that weight.", "The empty d shell of Ca is projected on for the shares, and not for the counts.", "The d shell of Ca is wide enough to take in part of the neighbours' states, so its weight in the filled states can be too high.", "The remaining notes are on the crystal's structure and ground state.", "The gap in r²SCAN is typically 20 to 30% too narrow, by our tests."], "values": {"filled_shells": {"C 2p": {"electrons_per_atom": 1.9, "centre_eV": -4.85, "lower_mark_eV": -5.3, "upper_mark_eV": -4.5}, "N 2p": {"electrons_per_atom": 4.1, "centre_eV": -3.19, "lower_mark_eV": -5.8, "upper_mark_eV": -0.8}, "H 1s": {"electrons_per_atom": 1.7, "centre_eV": -1.57, "lower_mark_eV": -2.8, "upper_mark_eV": -0.4}}, "shares_within_0.3_eV_of_the_valence_band_top_percent": {"H 1s": 50, "N 2p": 26, "Ca 3d": 18, "the rest": 5}, "shares_within_0.3_eV_of_the_conduction_band_bottom_percent": {"Ca 3d": 83, "C 2p": 3, "N 2p": 1, "the rest": 12}, "shares_of_the_highest_filled_state_percent": {"H 1s": 50, "N 2p": 28, "Ca 3d": 16, "the rest": 5}, "shares_of_the_lowest_empty_state_percent": {"Ca 3d": 78, "C 2p": 10, "N 2p": 1, "the rest": 12}}, "structure": {"cell": {"a": 3.739, "c": 8.048}, "sites": [["Ca", "2d", "1/3", "2/3", 0.3017], ["C", "1a", 0, 0, 0], ["N", "2c", 0, 0, 0.1526], ["H", "2d", "1/3", "2/3", 0.5911]], "relaxed_in": "r²SCAN", "starting_structure": "a calculated one from the Alexandria database"}, "ground_state": {"method": "r²SCAN", "program": "our DFT code", "energy_above_hull_meV_per_atom": 18, "magnetic_order": "none"}, "run_times": {"this_property": ["Our DFT code, r²SCAN single point with density of states, 2 runs (7 atoms, 192 k-points, 2,023-point k-mesh for the density of states): 14 to 15 s each on 4 vCPUs (Intel Xeon).", "Of these, the runs added for the analysis of the shells (methods run: r²SCAN) used 56 vCPU-seconds.", "Of these, the runs added for the analysis of the band edges (methods run: r²SCAN) used 60 vCPU-seconds.", "A calculation may also rest on runs that weren't added for it."]}}